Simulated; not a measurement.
{"formula": "NaMg3Al6Si6O18(BO3)3(OH)4", "space_group": "R3m", "property": "second-order optical susceptibility", "method": {"name": "r²SCAN perturbation theory to third order, for the electrons at low frequency with the ions held", "program": "The DFT code, with our own scripts for the figures over directions", "known_error": "In our tests on 17 crystals with gaps over 1.5 eV in r²SCAN, a main entry was typically 15% from the one measured with infrared light and at worst 3 times it, in NaNO₂, and small entries were far rougher."}, "notes": ["The response has local fields but no excitons, and keeps r²SCAN's own gap, which is about 5.6 eV on its k-mesh, though a mesh can miss the band edges.", "d is half of χ⁽²⁾, in Voigt's notation with x along a and z along c. Symmetry, and Kleinman's at low frequency, gives the entries that aren't listed, and all change sign in the inverted crystal.", "A powder's d is Kurtz and Perry's root mean square over orientations, which ignores phase matching. The largest d is a size, without its sign.", "Miller's ratio is the powder's d over the cube of the mean linear susceptibility.", "The groups that contain hydrogen are held in one orientation here. In a real crystal such groups often turn or are disordered, which can average their share of the effect away.", "The remaining notes are on the crystal's structure and ground state.", "The gap in r²SCAN is typically 20 to 30% too narrow, by our tests."], "values": {"powder_d_pm_per_V": 0.3, "largest_d_with_pump_and_harmonic_polarised_alike_pm_per_V": 0.53, "light_polarised_for_that_d": "along c", "d_pm_per_V": {"d33": 0.53, "d22": 0.31, "d31": -0.06}, "refractive_indices_for_light_polarised": {"across c": 1.627, "along c": 1.606}, "miller_ratio_pm_per_V": 0.07}, "measured": ["Measured: refractive index 1.634 (dravite, at 589 nm, in the basal plane).", "Measured: refractive index 1.628 (dravite, at 589 nm, along c).", "Measured: refractive index 1.65 (dravite, at 589 nm, in the basal plane).", "Measured: refractive index 1.619 (tourmaline, single crystal, at 589 nm, along c)."], "structure": {"cell": {"a": 15.968, "c": 7.185}, "sites": [["Na", "3a", 0, 0, 0.0007], ["Mg", "9b", 0.0632, 0.9368, 0.6303], ["Al", "18c", 0.0352, 0.405, 0.3109], ["H", "3a", 0, 0, 0.3476], ["H", "9b", 0.1346, 0.8654, 0.8797], ["Si", "18c", 0.0018, 0.1923, 0.259], ["B", "9b", 0.2233, 0.7767, 0.47], ["O", "3a", 0, 0, 0.4801], ["O", "9b", 0.0925, 0.9075, 0.1688], ["O", "9b", 0.1351, 0.8649, 0.7453], ["O", "9b", 0.2405, 0.7595, 0.8562], ["O", "9b", 0.2716, 0.7284, 0.4459], ["O", "18c", 0.0093, 0.1984, 0.4809], ["O", "18c", 0.0483, 0.3811, 0.8422], ["O", "18c", 0.1228, 0.3952, 0.4809]], "relaxed_in": "r²SCAN", "starting_structure": "a calculated one from the Materials Cloud three-dimensional crystals database, as copied in the data set Massive Atomic Diversity"}, "ground_state": {"method": "r²SCAN", "program": "dft", "energy_above_hull_meV_per_atom": 0, "magnetic_order": "none"}, "run_times": {"this_property": ["r²SCAN DFPT Raman tensors and χ⁽²⁾ with their ground state (54 atoms, 5 k-points, 20-point k-mesh for the density and further k-points of its own for the field's response): 4.6 min on 16 vCPUs (Intel Xeon)."]}}